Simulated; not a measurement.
{"formula": "CaWO4", "space_group": "I4_1/a", "property": "pair of antisites", "of": {"defect": "Ca and W on each other's sites", "charge": 0}, "method": {"name": "r²SCAN supercell, relaxed in a fixed cell", "program": "dft", "known_error": "It wasn't checked against measurement; in seven tests a larger cell changed it by up to 0.34 eV, and may change it by more where the two atoms aren't neighbours or leave their sites."}, "notes": ["Two nearby atoms of unlike elements, from among Ca and W, were exchanged in a supercell of 60 atoms that repeats every 10.0 Å, and all atoms were relaxed in the fixed cell.", "Only the neutral defect was calculated, though in a crystal with a gap a charged one may cost less.", "The values leave out spin–orbit coupling.", "The remaining notes are on the crystal's structure and ground state.", "In a wide-gap oxide of Ti, V, Nb, Ta, Mo or W, the gap in r²SCAN is typically 0 to 15% below the measured edge of absorption, by our tests."], "values": {"energy_to_exchange_two_nearby_atoms_eV": 5.93}, "structure": {"origin_choice": 2, "cell": {"a": 5.243, "c": 11.342}, "sites": [["Ca", "4a", 0, 0.25, 0.125], ["W", "4b", 0, 0.25, 0.625], ["O", "16f", 0.1533, 0.0086, 0.711]], "relaxed_in": "r²SCAN", "starting_structure": "a measured one from the Crystallography Open Database"}, "ground_state": {"method": "r²SCAN", "program": "dft", "energy_above_hull_meV_per_atom": 0, "magnetic_order": "none"}, "notes_on_the_results": {"notes": ["The cheapest pair is Ca–W (3.71 Å), whose exchange takes 5.93 eV.", "The mean distance to the atoms that were nearest to each site goes from 2.45 to 2.25 Å with W on Ca's site (8 O, which end at 1.75 to 3.35 Å) and from 1.79 to 2.36 Å with Ca on W's site (4 O, which end at 2.20 to 2.62 Å). The distances that shorten by 0.4 Å or more, to under 3.6 Å, are 1 O–W from 2.47 to 1.75 Å, 2 O–W from 2.47 to 1.88 Å, 2 O–W from 2.89 to 1.94 Å, 1 O–W from 2.44 to 1.98 Å, 1 O–W from 2.89 to 2.02 Å, 2 O–W from 2.89 to 2.19 Å and 16 more, which may include new bonds. Besides, 7 O move by 0.6 to 1.0 Å.", "The crystal's gap in r²SCAN is 4.60 eV, and the swap leaves 4.0 electrons in it, about 0.4 eV above the valence band, and 2.0 empty states in it, about 3.3 eV above the valence band, and 12.0 empty states in it, about 4.0 eV above the valence band (from 3.6 to 4.3 eV in this cell). Further empty levels lie down to about 0.2 eV under the conduction band, and further filled levels lie up to about 0.3 eV above the valence band.", "A learned potential (PET-OMat) gave DFT its first guesses, and found no other low minimum by pushing the atoms around this pair, leaving aside any in which it goes back. Also relaxed: Ca–W (3.86 Å), 0.46 eV higher.", "The remaining notes are on the crystal's structure and ground state.", "An estimate puts this formula's other structure higher. It rests on a stored DFT result in the DFT code's r²SCAN+rVV10, shifted by a fit to the scale of the DFT code's r²SCAN. Only the shift depends on a structure that a learned potential relaxed."]}, "run_times": {"this_property": ["The learned potential PET-OMat, relaxations of a supercell with an antisite pair (60 atoms, 2 defect positions): 95 s on 16 vCPUs (Intel Xeon).", "r²SCAN relaxation in a fixed cell, 3 runs (60 atoms, 2×2×2 k-mesh): from 35 s (9 steps) to 45 s (14 steps) on 16 vCPUs (AMD EPYC), summing to 2.0 min.", "r²SCAN single point, 5 runs (60 atoms): from 26 s (2×2×2 k-mesh, spin-polarised) to 39 s (3×3×3 k-mesh) on 16 vCPUs (AMD EPYC), summing to 2.5 min.", "r²SCAN single point, 2 runs (12 atoms): 7 s (40 k-points) and 9 s (135 k-points) on 4 vCPUs (AMD EPYC).", "Together these used 99 vCPU-minutes.", "Its runs, timed or not, include those on the perfect crystal."]}}